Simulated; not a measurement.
{"series": "Selective deposition: Hf(MeCp)₂Me₂ [dimethylbis(methylcyclopentadienyl)hafnium], after each inhibitor, on two surfaces. The first is bare Cu(111), and the second is amorphous HfO₂ with 6.7 OH per nm²", "what_changes": "the inhibitor", "about": "These values are gathered from the members' own records, and the series may have further members that aren't given here. A pair of members is compared in the methods that have both. The methods disagree on it if two put it in opposite orders, each by more than any stated margin, and it's otherwise too close to tell if one is within that margin. Signs are counted likewise. A percentage is null where the mean size is within the margin. Agreement between methods doesn't show that they're right.", "quantities": [{"quantity": "the inhibitor's binding energy on the first clean surface less that on the second, in eV, which is negative where the first binds it more strongly", "methods_and_checks": ["Plane-wave PAW DFT, on periodic slabs. Learned potentials quenched any glass and proposed the poses and paths, and r²SCAN+rVV10 refined the lowest, so it gives the structures, bond lengths and charges. The other functionals' energies are single points on those structures, with hybrids only where the slab has a gap. A lower pose or path may exist, and only a few sorts of first reaction were searched. This method's transition states missed our check against measurements: r²SCAN+rVV10 put 18 of 19, mostly of small molecules on silicon and metals, lower against the gas than experiments do, and was off by 0.38 eV on average (76% of their mean size, or 3.7 decades in a rate at 250 °C), and rev-vdW-DF2 by 0.30 eV (59%). A second check judged r²SCAN+rVV10's mean errors by pass marks that we fixed beforehand. Its measurements are mostly of small molecules, and its desorptions mostly of weakly bound ones, near 200 K. The 55 free-energy barriers to desorption from metals were 22% off, mostly too high, which passes, but is no better than guessing one value for all (rev-vdW-DF2 was 30% off, mostly too low, and misses). Without Au and Ag r²SCAN+rVV10's error is 32%, which would miss. The 31 on bare oxides and graphite were 18% off, which passes (rev-vdW-DF2 was 29% off, and misses). The 20 prefactors of desorption were 1.5 decades off, mostly too high, which only just passes, but is no better than guessing one value for all. The 16 free-energy barriers to a first reaction on metals were 26% off, mostly too low, which misses (rev-vdW-DF2 was 26% off, mostly too low, and misses). The 14 free-energy barriers to a layer's decomposition on metals were 51% off, mostly too high, which misses, and is no better than guessing one value for all (rev-vdW-DF2 was 50% off, and misses). The worst was four times too high, in a perfect layer that left its fragments no free site, and 3 more layers gave no value. The 10 chances that a precursor reacts at a collision were 4.2 decades off, too high in 8, which misses, and is no better than guessing one value for all (rev-vdW-DF2 was 4.0 decades off, too high in 8, and misses). About half of those references are our estimates from the dose that saturates a face, whereas the calculation is for its best site. The 12 chances that H₂ or CH₄ reacts at a collision with a metal were 1.6 decades off, too high in 12, which passes (rev-vdW-DF2 was 1.0 decades off, too high in 10, and passes). The 43 full layers' densities were 27% off, which misses. On metals the outcome was right for 42 of 43 molecules that react on heating, and 18 of 27 that leave whole, which misses. Another 5 of its slowest cases hadn't ended. No rate was checked for a precursor of Mo, Ru or Hf, on a native oxide, or for any precursor on a layer. These are calculated steps on ideal slabs, and no forecast of whether or where a film grows, even where the methods agree. A rule that we built on such steps called 22 of 50 published cases of selective deposition rightly (44%), where always saying “no selectivity” gets 25."], "members": [{"member": "AcOH [acetic acid]", "r²SCAN+rVV10": 0.66, "rev-vdW-DF2": 0.67, "optB88-vdW": 0.76}, {"member": "BuSH [butanethiol]", "r²SCAN+rVV10": -0.04, "rev-vdW-DF2": 0.04, "optB88-vdW": 0.17}, {"member": "Hacac [acetylacetone (enol)]", "r²SCAN+rVV10": 0.6, "rev-vdW-DF2": 0.63, "optB88-vdW": 0.77}, {"member": "SiMe₂(NMe₂)₂ [bis(dimethylamino)dimethylsilane]", "r²SCAN+rVV10": 0.08, "rev-vdW-DF2": 0.18, "optB88-vdW": 0.33}, {"member": "SiMe₃(NMe₂) [(dimethylamino)trimethylsilane]", "r²SCAN+rVV10": 0.24, "rev-vdW-DF2": 0.23, "optB88-vdW": 0.37}, {"member": "aniline", "r²SCAN+rVV10": 0.22, "rev-vdW-DF2": 0.32, "optB88-vdW": 0.46}], "agreement": {"margin": 0.05, "all methods": {"on_each_member's_sign": {"agree": 5, "disagree": 0, "too_close_to_tell": 1}, "on_each_pair's_order": {"agree": 12, "disagree": 0, "too_close_to_tell": 3}}, "rev-vdW-DF2 against r²SCAN+rVV10": {"on_each_member's_sign": {"agree": 5, "disagree": 0, "too_close_to_tell": 1}, "on_each_pair's_order": {"agree": 12, "disagree": 0, "too_close_to_tell": 3}, "mean_difference": 0.0517, "mean_absolute_difference_as_percent_of_the_mean_size": 17.9, "mean_absolute_difference_in_changes_between_members_as_percent_of_their_mean_size": 17.1}, "optB88-vdW against r²SCAN+rVV10": {"on_each_member's_sign": {"agree": 5, "disagree": 0, "too_close_to_tell": 1}, "on_each_pair's_order": {"agree": 12, "disagree": 0, "too_close_to_tell": 3}, "mean_difference": 0.183, "mean_absolute_difference_as_percent_of_the_mean_size": 59.8, "mean_absolute_difference_in_changes_between_members_as_percent_of_their_mean_size": 22.0}}}]}